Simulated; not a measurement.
{"material": "amorphous Ta₀.₉Ca₀.₁O₂.₃₅ on SiGe₃", "family": "amorphous insulators on silicon, germanium and other cubic channels", "design": {"channel": "SiGe3", "host": "Ta", "guest": "Ca", "share": 0.1, "nitrogen": 0}, "what": "one cell of amorphous Ta₀.₉Ca₀.₁O₂.₃₅", "formula": "Ca3Ta26O68", "method": "Quenched from the melt with the learned potential PET-MAD, which also gave the vibrations, and relaxed with its cell in r²SCAN (our DFT code). The gap with vibrations is from one snapshot, so its difference from the gap at rest is noisy. A gap is at Γ. It passes over one filled level for every 20 anions, and up to as many empty ones that are spread over fewer than ten atoms. The optical permittivity is from r²SCAN in VASP.", "check_against_measurements": {"summary": "This method failed its check, against internal photoemission from one group on 12 channels and photoemission from seven groups on silicon. Between channels, a change in the insulator's conduction edge over the channel's valence edge was 0.68 eV off (root mean square), where 0.5 was allowed and predicting no change gives 0.70. A change of insulator was 0.69 eV off for electrons, against 0.64, and 0.87 for holes, against 0.92. Without silica, both were about twice as far off as predicting no change. Against internal photoemission, the conduction edges of insulators other than silica lay 0.5 eV too low on silicon, on average, and 0.5 eV too high on germanium. Barriers for holes were 0.7 eV too high on average, and Al₂O₃'s and HfO₂'s on silicon 0.9 to 2.3 eV too high. Nine of the alloy channels weren't compared, SiGe among them. The channel's gap, which the barrier for electrons subtracts, is unchecked, as are the density, the permittivity and the bonds.", "properties": {}}, "caveats": ["By our own rule, a cell is partly crystallised if its cations' strongest Bragg peak is over half a perfect crystal's. Glassy ones have 0.15 to 0.4 of it, and some lie between.", "The hybrid's gaps of these glasses can miss those of real films by about 2 eV either way. Silica's is 9.9 eV against a measured 8.9 (Afanas'ev and Stesmans, 2000)."], "quench_ps": 13.8, "partly_crystallised": false, "density_g_cm3": 6.465, "optical_permittivity_zz": 3.753, "gap_ev": {"r2scan": 4.134, "hse06": 5.202, "dielectric_dependent_pbe0": 6.123, "dielectric_dependent_pbe0_with_vibrations": 5.905}, "cations": {"Ca": {"anions_around": 5.667, "median_bond_angstrom": 2.353}, "Ta": {"anions_around": 5.5, "median_bond_angstrom": 1.946}}, "largest_force_left_ev_angstrom": 0.032, "structure_from_learned_potential": {"lattice_angstrom": [[11.479, 0.0, 0.0], [0.0, 11.479, 0.0], [0.0, 0.0, 11.479]], "sites_fractional": [["Ta", 0.0161, 0.0192, 0.3741], ["O", 0.0065, 0.9122, 0.7529], ["Ta", 0.0182, 0.5325, 0.4485], ["O", 0.3317, 0.9117, 0.4006], ["O", 0.4603, 0.0039, 0.2144], ["O", 0.606, 0.9438, 0.9948], ["Ta", 0.3161, 0.0371, 0.3017], ["Ta", 0.7217, 0.904, 0.3739], ["Ta", 0.1107, 0.1173, 0.1046], ["Ta", 0.0787, 0.4924, 0.9413], ["Ta", 0.2158, 0.7887, 0.4626], ["Ta", 0.9911, 0.316, 0.6853], ["Ta", 0.6997, 0.2123, 0.7142], ["O", 0.3764, 0.0455, 0.7526], ["O", 0.216, 0.4129, 0.0183], ["O", 0.4104, 0.1492, 0.3944], ["O", 0.8814, 0.6175, 0.5019], ["O", 0.8244, 0.4211, 0.0245], ["Ca", 0.9808, 0.7918, 0.8999], ["O", 0.8495, 0.8982, 0.9943], ["O", 0.5217, 0.7583, 0.5272], ["O", 0.6724, 0.8942, 0.1918], ["O", 0.4659, 0.5829, 0.8394], ["O", 0.1528, 0.7792, 0.9888], ["O", 0.9421, 0.5874, 0.2889], ["O", 0.1223, 0.6499, 0.491], ["Ta", 0.5052, 0.4828, 0.7092], ["O", 0.9237, 0.1638, 0.4033], ["O", 0.6118, 0.1674, 0.5687], ["Ta", 0.1762, 0.4134, 0.2044], ["O", 0.376, 0.4003, 0.7747], ["O", 0.7892, 0.2532, 0.8574], ["O", 0.504, 0.6114, 0.2814], ["O", 0.6271, 0.6092, 0.6941], ["O", 0.0807, 0.1886, 0.6869], ["Ta", 0.8368, 0.2518, 0.0153], ["O", 0.2177, 0.5809, 0.2104], ["O", 0.2095, 0.9685, 0.1806], ["O", 0.6381, 0.5398, 0.4582], ["O", 0.6895, 0.0753, 0.296], ["Ta", 0.7726, 0.5866, 0.3794], ["O", 0.6704, 0.2829, 0.3843], ["O", 0.1145, 0.4306, 0.3544], ["O", 0.3772, 0.8978, 0.9313], ["Ta", 0.5992, 0.051, 0.134], ["O", 0.5436, 0.214, 0.2026], ["O", 0.3328, 0.6817, 0.3928], ["Ca", 0.4424, 0.931, 0.5859], ["O", 0.8742, 0.4181, 0.4151], ["O", 0.8414, 0.2839, 0.6345], ["O", 0.4305, 0.5198, 0.5663], ["O", 0.874, 0.9329, 0.3327], ["O", 0.8036, 0.8015, 0.7403], ["O", 0.5521, 0.8826, 0.7572], ["O", 0.6127, 0.36, 0.7137], ["O", 0.3955, 0.5818, 0.0531], ["O", 0.9863, 0.9928, 0.5379], ["Ta", 0.7259, 0.8237, 0.048], ["O", 0.0448, 0.4299, 0.5817], ["O", 0.9869, 0.1842, 0.0044], ["O", 0.7731, 0.8865, 0.5296], ["O", 0.3376, 0.3681, 0.2138], ["Ta", 0.4855, 0.0144, 0.8661], ["O", 0.7501, 0.5017, 0.2338], ["Ta", 0.8283, 0.2802, 0.3452], ["Ta", 0.8801, 0.9398, 0.6525], ["O", 0.0351, 0.4719, 0.1122], ["O", 0.5993, 0.1217, 0.8054], ["Ta", 0.6524, 0.7523, 0.766], ["O", 0.1102, 0.2645, 0.1824], ["O", 0.2888, 0.1553, 0.1421], ["Ta", 0.8745, 0.5415, 0.1305], ["O", 0.4772, 0.1179, 0.0087], ["Ta", 0.5754, 0.145, 0.4097], ["O", 0.3483, 0.7981, 0.1526], ["Ta", 0.365, 0.6468, 0.1984], ["O", 0.1003, 0.8671, 0.3813], ["O", 0.8013, 0.0681, 0.7019], ["Ta", 0.3516, 0.4868, 0.9195], ["O", 0.1693, 0.0923, 0.3678], ["O", 0.2457, 0.8542, 0.6042], ["O", 0.7236, 0.144, 0.0625], ["O", 0.0141, 0.3858, 0.836], ["O", 0.7181, 0.7376, 0.349], ["O", 0.168, 0.0255, 0.9692], ["Ta", 0.254, 0.887, 0.0362], ["O", 0.2034, 0.5611, 0.8619], ["O", 0.5797, 0.9784, 0.444], ["O", 0.8597, 0.2822, 0.19], ["Ta", 0.4157, 0.256, 0.1134], ["Ta", 0.4903, 0.626, 0.4516], ["Ca", 0.1721, 0.0176, 0.7423], ["O", 0.8056, 0.6892, 0.1058], ["O", 0.4414, 0.3602, 0.991], ["O", 0.0053, 0.0475, 0.2008], ["O", 0.6613, 0.726, 0.9235], ["O", 0.9631, 0.604, 0.959]]}, "structure_after_r2scan": {"lattice_angstrom": [[11.361, 0.138, -0.322], [0.138, 11.758, -0.251], [-0.322, -0.251, 11.386]], "sites_fractional": [["Ta", 0.0203, 0.026, 0.3784], ["O", 0.01, 0.9015, 0.7488], ["Ta", 0.024, 0.5384, 0.4585], ["O", 0.3366, 0.9092, 0.4012], ["O", 0.4628, 0.0025, 0.2099], ["O", 0.6059, 0.9475, 0.9853], ["Ta", 0.3208, 0.0274, 0.3004], ["Ta", 0.7266, 0.9065, 0.3584], ["Ta", 0.1087, 0.1171, 0.1106], ["Ta", 0.0766, 0.4852, 0.9486], ["Ta", 0.2175, 0.7932, 0.4666], ["Ta", 0.9925, 0.3191, 0.6797], ["Ta", 0.6982, 0.2047, 0.719], ["O", 0.3672, 0.0524, 0.746], ["O", 0.2157, 0.4055, 0.0246], ["O", 0.4107, 0.1439, 0.3963], ["O", 0.8883, 0.6306, 0.5012], ["O", 0.8226, 0.4164, 0.0295], ["Ca", 0.9764, 0.7717, 0.8762], ["O", 0.8526, 0.878, 0.9815], ["O", 0.5412, 0.7603, 0.5603], ["O", 0.6786, 0.8949, 0.1773], ["O", 0.486, 0.55, 0.8664], ["O", 0.1546, 0.7857, 0.9647], ["O", 0.9403, 0.5908, 0.2891], ["O", 0.128, 0.6581, 0.4963], ["Ta", 0.506, 0.476, 0.7161], ["O", 0.9381, 0.1752, 0.4143], ["O", 0.6099, 0.1584, 0.5672], ["Ta", 0.1777, 0.4124, 0.2111], ["O", 0.363, 0.4066, 0.7632], ["O", 0.7794, 0.2517, 0.8658], ["O", 0.5019, 0.6101, 0.296], ["O", 0.6184, 0.6005, 0.7005], ["O", 0.0859, 0.1957, 0.6863], ["Ta", 0.8301, 0.2504, 0.0261], ["O", 0.2219, 0.5779, 0.2179], ["O", 0.2064, 0.9689, 0.1767], ["O", 0.6496, 0.5519, 0.4627], ["O", 0.6943, 0.0728, 0.2926], ["Ta", 0.7741, 0.5961, 0.3739], ["O", 0.6753, 0.2765, 0.3986], ["O", 0.1191, 0.4393, 0.3607], ["O", 0.373, 0.9087, 0.9251], ["Ta", 0.6016, 0.0488, 0.1294], ["O", 0.542, 0.2087, 0.2138], ["O", 0.342, 0.6923, 0.4063], ["Ca", 0.4473, 0.9501, 0.5782], ["O", 0.8753, 0.4293, 0.4162], ["O", 0.8383, 0.2797, 0.6399], ["O", 0.4338, 0.5229, 0.5646], ["O", 0.8801, 0.9391, 0.3291], ["O", 0.7988, 0.7996, 0.718], ["O", 0.5499, 0.8972, 0.7499], ["O", 0.6081, 0.3519, 0.7137], ["O", 0.3924, 0.5731, 0.0606], ["O", 0.9892, 0.0001, 0.5436], ["Ta", 0.7227, 0.8182, 0.0269], ["O", 0.0445, 0.4398, 0.589], ["O", 0.98, 0.1845, 0.0097], ["O", 0.7828, 0.8865, 0.5163], ["O", 0.3408, 0.3633, 0.2229], ["Ta", 0.4824, 0.0177, 0.8592], ["O", 0.7451, 0.5104, 0.2273], ["Ta", 0.8313, 0.2855, 0.3598], ["Ta", 0.8822, 0.9401, 0.6473], ["O", 0.0333, 0.467, 0.1166], ["O", 0.5923, 0.1247, 0.8032], ["Ta", 0.6433, 0.7587, 0.7268], ["O", 0.1133, 0.266, 0.1894], ["O", 0.2876, 0.1518, 0.1447], ["Ta", 0.8705, 0.5447, 0.1288], ["O", 0.4741, 0.1172, 0.0096], ["Ta", 0.5778, 0.1411, 0.4037], ["O", 0.3411, 0.7937, 0.1483], ["Ta", 0.3639, 0.6474, 0.2015], ["O", 0.1019, 0.8728, 0.3813], ["O", 0.8021, 0.0655, 0.7064], ["Ta", 0.3524, 0.4717, 0.9219], ["O", 0.1766, 0.0873, 0.3719], ["O", 0.2519, 0.8644, 0.6074], ["O", 0.7186, 0.1425, 0.0638], ["O", 0.0051, 0.3838, 0.8357], ["O", 0.7161, 0.7419, 0.3384], ["O", 0.1607, 0.0274, 0.9703], ["Ta", 0.2533, 0.8891, 0.027], ["O", 0.199, 0.5509, 0.8734], ["O", 0.5853, 0.9758, 0.4315], ["O", 0.8465, 0.2816, 0.2018], ["Ta", 0.411, 0.2499, 0.1192], ["Ta", 0.4981, 0.6287, 0.4685], ["Ca", 0.1664, 0.0191, 0.7386], ["O", 0.7874, 0.682, 0.0927], ["O", 0.4337, 0.3441, 0.9923], ["O", 0.0035, 0.0568, 0.2064], ["O", 0.6518, 0.7411, 0.8902], ["O", 0.9637, 0.6016, 0.9692]]}, "run_times": ["r²SCAN and HSE06 on the channel's crystal in our DFT code (8 atoms): 227 s on 16 vCPUs (AMD EPYC).", "melt, quench and vibrations of the glass with PET-MAD, 6 runs (97 atoms): 1,862 to 2,019 s each on 4 vCPUs (AMD EPYC).", "r²SCAN relaxation of the glass in our DFT code, 6 runs (97 atoms): 222 to 972 s each on 16 vCPUs (Intel Xeon).", "levels of the glass in our DFT code, once with HSE06 and twice with dielectric-dependent PBE0, 6 runs (97 atoms): 283 to 725 s each on 16 vCPUs (Intel Xeon).", "melt and quench of the insulator on the channel with PET-MAD, 10 runs (224 atoms): 659 to 1,259 s each on 16 vCPUs (AMD EPYC, Intel Xeon).", "r²SCAN relaxation of the stack in our DFT code, 10 runs (224 atoms): 256 to 827 s each on 16 vCPUs (AMD EPYC, Intel Xeon)."]}